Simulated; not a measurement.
{"formula": "ZnSnF6", "space_group": "R-3", "property": "Seebeck coefficient against doping and temperature", "of": {"carriers": "electrons"}, "method": {"name": "Boltzmann equation at a constant relaxation time, on r²SCAN's bands with spin–orbit coupling", "program": "The DFT code and BoltzTraP2 26.3.1"}, "notes": ["BoltzTraP2 interpolated the bands from 286 k-points that symmetry leaves distinct, and misses further points near the edges by about 1 meV.", "Each mass is that of one parabolic band with as many electrons and the same conductivity or Seebeck coefficient.", "The values without an axis are for grains of all orientations side by side.", "While one sign of carrier conducts, the coefficient depends on how the relaxation time changes with energy, and not on its length. The second set of values has scattering in proportion to the density of states, which in doped crystals missed measurements by more, nearly always falling short, and sometimes had the wrong sign.", "The highest power factor is sought among the dopings of 10¹⁷ to 10²¹ per cm³ that give the coefficient the carriers' own sign, and leave the Fermi level within 0.5 eV of the gap.", "Doping only moves the Fermi level in the static crystal's bands, which is crude at 10²¹ per cm³. Phonon drag and polarons are left out, and whether the crystal can be so doped or so heated isn't calculated.", "The remaining notes are on the crystal's structure and ground state.", "The gap of a halide in r²SCAN is typically 25 to 35% too narrow, by our tests."], "caution": "Some of these results are doubtful; see the notes after them.", "values": {"net_doping_per_cm3": [1e+18, 1e+19, 1e+20, 1e+21], "seebeck_coefficient_microvolt_per_K": {"300 K": [-415, -223, -74, null], "600 K": [-505, -309, -132, null], "900 K": [-558, -361, -176, null]}, "seebeck_coefficient_with_scattering_by_density_of_states_microvolt_per_K": {"300 K": [-366, -180, -49, null], "600 K": [-457, -263, -96, null], "900 K": [-510, -313, -133, null]}, "seebeck_coefficient_by_axis_microvolt_per_K": {"a": {"300 K": [-415, -223, -74, null], "600 K": [-505, -309, -132, null], "900 K": [-558, -361, -175, null]}, "c": {"300 K": [-415, -224, -74, null], "600 K": [-505, -309, -133, null], "900 K": [-559, -362, -176, null]}}, "conductivity_over_relaxation_time_1e18_per_ohm_m_s": {"300 K": [0.051, 0.51, 5.0, null], "600 K": [0.05, 0.5, 4.9, null], "900 K": [0.049, 0.49, 4.8, null]}, "conductivity_over_relaxation_time_by_axis_1e18_per_ohm_m_s": {"a": {"300 K": [0.049, 0.49, 4.8, null], "600 K": [0.048, 0.48, 4.7, null], "900 K": [0.047, 0.47, 4.6, null]}, "c": {"300 K": [0.055, 0.55, 5.3, null], "600 K": [0.054, 0.54, 5.3, null], "900 K": [0.053, 0.53, 5.2, null]}}, "fermi_level_above_the_conduction_band_bottom_eV": {"300 K": [-0.06, 0.01, 0.14, null], "600 K": [-0.17, -0.05, 0.12, null], "900 K": [-0.31, -0.13, 0.1, null]}, "conductivity_mass_in_electron_masses": {"300 K": [0.55, 0.55, 0.57, null], "600 K": [0.56, 0.56, 0.58, null], "900 K": [0.58, 0.58, 0.59, null]}, "seebeck_mass_in_electron_masses": {"300 K": [0.54, 0.54, 0.55, null], "600 K": [0.55, 0.55, 0.55, null], "900 K": [0.55, 0.55, 0.56, null]}, "highest_power_factor_over_relaxation_time_1e10_W_per_m_K2_s": {"300 K": 3.1, "600 K": 8.6, "900 K": 15}, "doping_at_that_power_factor_per_cm3": {"300 K": 4e+19, "600 K": 1e+20, "900 K": 2e+20}, "seebeck_coefficient_at_that_power_factor_microvolt_per_K": {"300 K": -129, "600 K": -132, "900 K": -136}, "gap_of_these_bands_eV": 4.64}, "structure": {"cell": {"a": 5.137, "c": 13.936}, "sites": [["Zn", "3a", 0, 0, 0], ["Sn", "3b", 0, 0, 0.5], ["F", "18f", 0.0037, 0.373, 0.2488]], "relaxed_in": "r²SCAN", "starting_structure": "a calculated one from the Materials Project"}, "ground_state": {"method": "r²SCAN", "program": "dft", "energy_above_hull_meV_per_atom": 0, "magnetic_order": "none"}, "notes_on_the_results": {"notes": ["The bands have a gap of 4.64 eV, against a gap of 4.65 eV without spin–orbit coupling.", "Within 0.3 eV of their bottom, the conduction bands have minima at Γ (one valley).", "A null Seebeck coefficient at one doping is where the Fermi level would lie over 0.5 eV beyond the gap, which wasn't calculated."], "on_the_method": {"known_error": "In our only tests with gaps over 1 eV in r²SCAN, on three oxides and TiCoSb, whose gaps reach 2.2 eV, it fell short of all 14 measured coefficients, typically by a third."}}, "run_times": {"this_property": ["r²SCAN+SOC single point with band energies, 3 runs (8 atoms, 98 k-points): from 7 s (bands at 27 k-points) to 14 s (bands at 213 k-points) on 16 vCPUs (AMD EPYC), summing to 30 s.", "BoltzTraP2, band interpolation and Boltzmann transport (8 atoms, 7 bands, 286 irreducible k-points): 9 s on 4 vCPUs (Intel Xeon).", "BoltzTraP2, band interpolation and search for valleys (8 atoms, 7 bands, 286 irreducible k-points): 4 s on 4 vCPUs (Intel Xeon).", "Together these used 8.9 vCPU-minutes."]}}